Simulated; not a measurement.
{"material": "amorphous Al₇₅Hf₂₅ oxynitride with 12% N", "family": "amorphous high-κ oxides", "design": {"base": "Al", "second": "Hf", "second_percent": 25, "third": null, "third_percent": 0, "fourth": null, "fourth_percent": 0, "nitrogen": 12}, "nominal_atomic_percent": {"Al": 29.61, "Hf": 9.87, "N": 7.26, "O": 53.26}, "method": "One cell of this glass, which learned potentials quenched from the melt and DFT then relaxed. One cell's values scatter about the glass's. Springs kept the hot anions from pairing. So fast a quench leaves more disorder than a real glass has, and the composition may really crystallise or unmix. VASP then calculated the cells in r²SCAN+rVV10 at one k-point, without spin. A cell counts as relaxed if no force is over 0.15 eV/Å. A learned potential proposes how the ions follow a strain or a field, and directions in which it slides are pinned. That can leave one cell's modulus a fifth too high. The moduli are Voigt's averages, an upper bound. Neighbours are counted within 1.32 times the cation's usual distance to its three nearest anions, and their means are over the cations. The mean bond length averages each kind of bond's median. The formation energy is from the elements' crystals and molecules, whose runs had their own cutoff and k-meshes, with no correction. The electrons' responses are plain r²SCAN's. The spectrum is of independent electrons on a finer mesh, with the empty bands raised by HSE06's shift. Tauc's line is fitted where α is 30,000 to 200,000 per cm, and no gap is given where it ends well below the cells' lowest transitions. The index is at 633 nm, from ε∞ in a finite field, with that spectrum's dispersion.", "check_against_measurements": {"summary": "Against measurements on dense films and bulk glasses of oxides and oxynitrides, this method's mean error, and its root-mean-square error in a change, were: density 1% low and 5% (45 cases); Young's modulus 18% low and 21% (29 cases); index 1% high and 3% (34 cases); dielectric constant κ 3% low and 37% (76 cases); Tauc gap 13% low and 23% (31 cases, and 1 with no value). Over amorphous materials of all sorts, they were 1% high and 2% for 50 bond lengths, and 1% high and 13% for 53 coordination numbers. No formation energy or thermal conductivity was compared.", "properties": {"density": {"bar": "met", "least_change_taken_as_resolved": "12%"}, "Young's modulus": {"bar": "missed, with an error in a change of 21% (23% among films), against a bar of 11% and 64% for predicting no change", "least_change_taken_as_resolved": "26%"}, "refractive index": {"bar": "missed, with an error in a change of 4.1% among films, against a bar of 3.5% and 19% for predicting no change", "least_change_taken_as_resolved": "7%"}, "dielectric constant κ": {"bar": "missed, with an error in a change of 37% (45% among films), against a bar of 15% and 90% for predicting no change", "least_change_taken_as_resolved": "57%"}, "Tauc gap": {"bar": "missed, with an error in a change of 23%, against a bar of 9% and 39% for predicting no change", "least_change_taken_as_resolved": "26%"}, "mean bond length": {"bar": "missed, with an error in a change of 2.7% among films, against a bar of 2% and 22% for predicting no change", "least_change_taken_as_resolved": "4%"}, "mean coordination number": {"bar": "missed, with an error in a change of 13% (15% among films), against a bar of 10% and 69% for predicting no change", "least_change_taken_as_resolved": "17%"}}}, "atoms_in_the_cell": {"Al": 30, "Hf": 10, "N": 8, "O": 53}, "density_g_per_cm3": 5.158, "youngs_modulus_gpa": 183.97, "mean_coordination": 4.925, "mean_bond_length_angstrom": 1.918, "formation_energy_ev_per_atom": -3.08, "static_dielectric_constant": 10.647, "refractive_index": 1.872, "tauc_gap_ev": 4.672, "bulk_modulus_gpa": 152.641, "shear_modulus_gpa": 70.805, "electronic_dielectric_constant": 3.417, "hse06_gap_between_levels_at_gamma_ev": 4.269, "failures": [], "structure_from_the_learned_potential": {"cubic_cell_side_angstrom": 10.474, "positions_angstrom": {"Al": [[3.872, 3.7, 3.728], [6.399, 8.332, 5.191], [10.127, 10.167, 7.446], [1.437, 0.675, 9.966], [0.63, 3.889, 3.322], [2.575, 10.348, 6.941], [4.608, 7.616, 7.645], [2.149, 1.31, 4.647], [9.039, 8.353, 3.511], [9.643, 2.246, 5.84], [9.813, 8.901, 0.659], [3.567, 2.959, 10.357], [10.105, 0.934, 2.289], [7.591, 9.595, 7.427], [0.448, 3.371, 0.422], [3.171, 8.883, 4.019], [4.251, 5.73, 9.909], [9.794, 7.267, 8.25], [6.76, 3.432, 10.053], [4.5, 1.094, 2.544], [0.362, 9.925, 4.549], [9.326, 3.782, 8.164], [0.857, 6.641, 4.47], [6.865, 3.497, 6.371], [3.508, 9.095, 1.105], [6.644, 1.002, 5.004], [8.306, 5.69, 4.514], [2.274, 6.07, 7.27], [1.541, 3.855, 6.211], [3.893, 6.556, 4.615]], "Hf": [[6.754, 8.076, 10.318], [1.933, 8.406, 9.183], [7.309, 2.631, 2.794], [4.996, 0.385, 9.62], [5.817, 5.204, 1.949], [2.203, 5.945, 1.554], [8.651, 0.954, 10.174], [7.198, 5.907, 7.827], [4.164, 3.058, 6.953], [9.054, 5.638, 1.726]], "N": [[5.663, 2.341, 5.733], [1.251, 10.272, 8.29], [0.034, 0.155, 0.586], [6.997, 9.921, 5.751], [2.202, 9.87, 5.202], [10.001, 5.46, 3.677], [0.33, 5.175, 0.861], [2.434, 7.143, 3.587]], "O": [[5.212, 4.198, 10.384], [9.357, 10.025, 3.302], [4.779, 5.352, 3.732], [9.699, 2.753, 9.719], [4.8, 8.14, 4.439], [10.407, 8.152, 4.625], [8.319, 2.763, 7.007], [7.162, 6.604, 1.206], [3.222, 3.928, 5.349], [4.382, 1.56, 0.83], [10.169, 0.515, 5.883], [1.247, 5.588, 5.823], [6.22, 7.503, 6.768], [2.566, 4.352, 7.682], [3.417, 1.953, 3.61], [8.083, 7.292, 9.043], [3.236, 6.793, 8.806], [1.075, 7.332, 7.691], [6.691, 1.667, 9.873], [7.722, 7.414, 4.262], [0.176, 3.159, 7.11], [7.543, 5.098, 5.924], [9.194, 8.649, 7.23], [9.523, 7.665, 1.931], [2.897, 4.666, 0.059], [5.308, 3.294, 2.559], [5.69, 4.378, 7.49], [2.312, 4.347, 2.865], [7.754, 4.333, 8.999], [1.841, 2.345, 10.395], [2.927, 10.154, 10.25], [8.143, 9.444, 0.34], [3.755, 9.245, 7.842], [0.997, 0.691, 3.402], [2.728, 1.596, 6.409], [7.512, 4.803, 3.236], [0.008, 2.785, 2.087], [4.104, 2.052, 8.815], [0.78, 2.864, 4.788], [0.004, 8.029, 9.775], [5.587, 6.722, 9.085], [3.69, 6.712, 6.368], [6.128, 0.954, 3.265], [7.535, 3.925, 1.101], [5.154, 9.207, 0.487], [8.702, 0.35, 8.253], [8.268, 2.163, 4.518], [4.361, 6.395, 1.143], [3.656, 9.905, 2.63], [9.383, 5.602, 7.749], [8.4, 1.435, 1.681], [6.357, 9.566, 8.735], [2.27, 7.896, 0.733]]}}, "structure_relaxed_by_dft": {"cubic_cell_side_angstrom": 10.459, "positions_angstrom": {"Al": [[3.859, 3.707, 3.713], [6.396, 8.304, 5.174], [10.114, 10.14, 7.421], [1.426, 0.686, 9.946], [0.628, 3.882, 3.322], [2.576, 10.353, 6.936], [4.614, 7.63, 7.647], [2.14, 1.313, 4.634], [9.017, 8.347, 3.517], [9.642, 2.245, 5.834], [9.79, 8.893, 0.672], [3.558, 2.95, 10.34], [10.084, 0.936, 2.281], [7.586, 9.547, 7.407], [0.44, 3.374, 0.423], [3.178, 8.876, 4.016], [4.235, 5.719, 9.891], [9.777, 7.254, 8.246], [6.734, 3.41, 10.03], [4.5, 1.112, 2.535], [0.365, 9.913, 4.535], [9.315, 3.766, 8.158], [0.858, 6.635, 4.48], [6.862, 3.473, 6.375], [3.496, 9.102, 1.113], [6.663, 0.991, 4.992], [8.308, 5.666, 4.509], [2.274, 6.079, 7.273], [1.553, 3.845, 6.215], [3.886, 6.538, 4.619]], "Hf": [[6.735, 8.061, 10.303], [1.911, 8.4, 9.194], [7.303, 2.628, 2.782], [4.963, 0.356, 9.565], [5.809, 5.197, 1.936], [2.198, 5.951, 1.555], [8.622, 0.943, 10.148], [7.19, 5.89, 7.812], [4.164, 3.058, 6.942], [9.035, 5.634, 1.723]], "N": [[5.664, 2.3, 5.757], [1.249, 10.27, 8.274], [0.032, 0.154, 0.582], [7.007, 9.889, 5.728], [2.205, 9.862, 5.199], [10.005, 5.45, 3.677], [0.326, 5.178, 0.856], [2.43, 7.139, 3.584]], "O": [[5.195, 4.188, 10.357], [9.341, 10.016, 3.294], [4.778, 5.346, 3.725], [9.679, 2.74, 9.71], [4.799, 8.118, 4.425], [10.394, 8.144, 4.62], [8.32, 2.744, 6.996], [7.152, 6.593, 1.201], [3.233, 3.941, 5.343], [4.374, 1.549, 0.816], [10.164, 0.516, 5.868], [1.256, 5.582, 5.824], [6.216, 7.489, 6.758], [2.579, 4.365, 7.685], [3.412, 1.96, 3.608], [8.07, 7.284, 9.03], [3.232, 6.814, 8.808], [1.07, 7.33, 7.69], [6.672, 1.648, 9.842], [7.716, 7.384, 4.254], [0.188, 3.155, 7.109], [7.547, 5.069, 5.916], [9.189, 8.619, 7.209], [9.512, 7.653, 1.94], [2.882, 4.659, 0.067], [5.293, 3.285, 2.554], [5.676, 4.383, 7.469], [2.305, 4.347, 2.862], [7.727, 4.301, 8.967], [1.832, 2.347, 10.389], [2.902, 10.144, 10.243], [8.123, 9.426, 0.341], [3.786, 9.288, 7.853], [0.997, 0.693, 3.388], [2.705, 1.619, 6.396], [7.514, 4.787, 3.223], [10.447, 2.789, 2.087], [4.081, 2.045, 8.796], [0.789, 2.863, 4.783], [10.452, 8.019, 9.77], [5.577, 6.705, 9.07], [3.681, 6.736, 6.37], [6.126, 0.954, 3.259], [7.506, 3.915, 1.089], [5.127, 9.192, 0.463], [8.69, 0.329, 8.236], [8.276, 2.163, 4.504], [4.347, 6.387, 1.137], [3.667, 9.905, 2.635], [9.372, 5.587, 7.757], [8.382, 1.425, 1.667], [6.35, 9.528, 8.708], [2.253, 7.899, 0.751]]}}, "run_times": ["melt and quench on the learned potential PET-MAD-S 1.6 (with VASP's single points, to correct its pressure), 6 runs (96 to 101 atoms): 5,967 to 6,623 s each on 4 vCPUs (AMD EPYC).", "r²SCAN+rVV10 relaxation in VASP, 6 runs (96 to 101 atoms): 205 to 444 s each on 16 vCPUs (AMD EPYC, Intel Xeon).", "r²SCAN response to a field in VASP, 4 runs (96 to 101 atoms): 708 to 1,719 s each on 16 vCPUs (AMD EPYC, Intel Xeon).", "r²SCAN+rVV10 force constants in VASP, 4 runs (96 to 101 atoms): 431 to 795 s each on 16 vCPUs (AMD EPYC, Intel Xeon).", "r²SCAN+rVV10 elastic constants in VASP, 6 runs (96 to 101 atoms): 631 to 938 s each on 16 vCPUs (AMD EPYC, Intel Xeon).", "HSE06 levels in VASP, 4 runs (96 to 101 atoms): 99 to 298 s each on 16 vCPUs (AMD EPYC, Intel Xeon).", "r²SCAN optical spectrum in VASP, 4 runs (96 to 101 atoms): 309 to 538 s each on 16 vCPUs (AMD EPYC, Intel Xeon)."]}